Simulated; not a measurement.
{"material": "amorphous SiO₂/largely crystalline HfO₂ with an oxide layer of Ta, at 10.9×10¹⁴ cations/cm²", "family": "thinner and thicker dipole layers between amorphous silica and largely crystalline hafnia", "design": {"dopant": "Ta", "codopant": null, "share": 50, "cations": 12}, "added_cations_1e14_per_cm2": {"Ta": 10.88}, "method": "Learned potentials made this structure. NEP89 quenched the two films, and PET-MAD relaxed them, and then, with every mass set to 25 u, melted the middle of the stack at 5000 K, held it at 3200 K for 4.5 ps, cooled it to 1400 K in 9 ps and then to 100 K, and relaxed it. r²SCAN at 500 eV (PAW, Γ point, dipole correction) then relaxed it for up to 12 steps, towards 0.12 eV/Å. Atoms tagged 0 stayed where the potentials put them, and those tagged 2 moved as one body. The undoped stacks' and crystalline oxides' values were calculated beforehand in the DFT code, with the same PAW files. A threshold shift is the vacuum step of a blank, which is the same stack with a layer of HfO₂, less this stack's. The blank's layer has as many cations as this one. What HSE06 adds to the blank is taken from a blank with eight. No cell was tested for whether bonds still join the silica to the hafnia.", "check_against_measurements": "At this dose the method failed its check. With La, Al and Y, mean shifts from the blank were 0.37 V off, where predicting no shift gives 0.29, though the three came out in the measured order. From the stack with no layer, which wasn't the check's zero, they were 0.20 V off. The measured values were interpolated or scaled from other doses, and the other elements and quantities are unchecked at this one. Measured with Ta alone, in other stacks: about +0.1 V from a cap of unknown dose (Sato et al., VLSI Symposium 2008).", "limits": "There is no silicon channel, gate metal or fixed charge, and the layer was put at the interface by hand. The potentials have no explicit long-range electrostatics. PET-MAD's energies favour large dipoles more than r²SCAN's do, so it probably exaggerates differences between layers. The slab's free faces can set its gap. The melt's height is fixed by an assumed volume for each oxide, which the added thickness mostly repeats.", "note": "This is one small glass. Its step scatters from glass to glass by 0.6 to 1.2 V, depending on the layer, so only the mean of many is a prediction. A state's shares are as the DFT code divides it among the atoms, and another division would give other shares.", "zero_of_the_shifts": "The blank only adds HfO₂ to HfO₂, which should shift nothing, yet its vacuum step lies 0.41 ± 0.05 V from that of the stack with no layer, for an unknown cause. So the zero of these shifts is unsure by about that much, and those from the blank were mostly more negative than the measured ones. This layer's mean shift is negative from the blank and positive from the stack with no layer, so the calculation doesn't show which way it moves a threshold.", "threshold_shift_of_all_cells_V": {"mean": -0.365, "standard_error": 0.061, "cells": 128, "mean_from_the_stack_with_no_layer": 0.045}, "r2SCAN": {"vacuum_step_hafnia_less_silica_eV": -1.774, "slab_gap_eV": 3.669, "highest_filled_state_shares": {"Si": 0.01, "O": 0.96, "Hf": 0.01, "Ta": 0.02}, "lowest_empty_state_shares": {"Si": 0.0, "O": 0.37, "Hf": 0.1, "Ta": 0.53}, "threshold_shift_V": 0.05, "largest_force_left_eV_per_angstrom": 0.098, "dopants": {"Ta": {"effective_coordination_number": 5.07, "oxygen_bond_angstrom": 1.944, "share_of_its_oxygens_on_Si": 0.15, "share_of_its_oxygens_on_Hf": 0.6}}, "Si_O_Si_bridges": 44, "oxygens_on_one_Si": 8, "O_O_bonds": 0}, "structure_from_the_learned_potentials": {"cell_angstrom": [10.5, 10.5, 31.0], "elements": "Si Si O O Si O O Si O Si Si Si O O O O Si Si O O O O Si O O O O O Si O Si O O O O O Si O Si O Si O O O O O O O O O Si O Si Si Si Si O Si O O O O O Si Si O O O O O O Si O O O O O O Hf O O O O O Hf O O Hf O Hf O O Hf O O O Hf Hf O Hf Hf O O Hf O O O O Hf Hf O Hf Hf Hf O O O O Hf O O O O O O O Hf O Hf Hf O O Hf O O O O Hf Hf Hf O Hf O O O O O O O O O Ta O O O O Ta O Ta O O O Ta O Ta Ta O O O Ta O Ta O O O O O O Ta Ta O O O Ta Ta O", "tags": "100111101110010111010010101001011010100111000111111010001110000100111010112212212112222221111121121222211212222121211112221111112122212121211122111111111111111111111111111111111111111111", "positions_angstrom": [[6.469, 5.662, 11.688], [10.06, 7.42, 6.13], [2.42, 7.739, 7.269], [3.665, 7.947, 9.526], [9.464, 9.547, 13.394], [0.606, 3.448, 9.251], [6.434, 5.224, 10.102], [6.4, 3.985, 6.677], [5.03, 10.347, 10.15], [1.273, 3.512, 12.976], [7.229, 0.738, 12.506], [7.18, 6.887, 5.824], [9.618, 8.591, 7.182], [3.969, 0.942, 12.483], [2.889, 2.609, 8.193], [0.194, 9.552, 12.327], [10.24, 3.743, 10.565], [7.779, 4.701, 9.355], [6.654, 5.325, 5.734], [10.498, 5.29, 11.034], [2.307, 5.9, 5.473], [6.117, 7.909, 5.094], [3.868, 4.686, 11.47], [0.992, 3.598, 6.667], [3.972, 4.186, 9.917], [8.722, 7.001, 5.264], [0.483, 9.62, 9.635], [6.251, 1.048, 8.241], [8.091, 9.01, 7.547], [5.329, 4.604, 12.234], [3.432, 8.661, 8.119], [2.447, 0.614, 10.399], [0.479, 4.697, 13.771], [0.709, 1.144, 8.114], [8.657, 3.549, 10.154], [4.889, 4.062, 7.246], [9.217, 6.265, 10.876], [2.571, 5.163, 7.947], [4.986, 8.916, 5.718], [1.495, 7.654, 11.008], [1.588, 0.154, 9.077], [6.204, 10.043, 13.042], [0.806, 8.001, 5.226], [0.138, 6.085, 6.891], [6.625, 2.439, 6.096], [5.488, 7.279, 17.837], [7.253, 0.822, 10.88], [8.099, 5.69, 11.946], [8.695, 0.465, 13.143], [8.723, 6.006, 9.345], [3.09, 7.69, 11.006], [2.778, 10.134, 8.112], [0.299, 8.716, 10.96], [1.266, 2.675, 8.002], [3.678, 4.028, 8.313], [6.469, 0.862, 6.616], [3.56, 6.276, 11.532], [3.765, 0.027, 11.16], [5.756, 3.445, 16.146], [7.447, 4.266, 7.876], [7.717, 10.283, 6.56], [4.834, 8.659, 7.325], [3.55, 8.438, 5.032], [6.536, 0.152, 9.578], [1.484, 5.181, 6.722], [7.299, 7.582, 7.31], [0.29, 2.881, 11.821], [7.567, 9.489, 9.036], [8.306, 7.021, 17.927], [5.354, 0.035, 5.691], [3.509, 9.04, 11.829], [2.321, 7.546, 5.654], [2.76, 9.53, 20.227], [9.867, 9.313, 17.536], [3.762, 4.388, 25.917], [6.207, 7.882, 25.965], [10.35, 7.874, 22.083], [6.527, 6.13, 24.153], [7.644, 0.882, 24.432], [0.162, 9.932, 20.802], [3.806, 6.127, 23.956], [8.688, 1.284, 19.099], [5.756, 6.733, 14.954], [9.06, 9.63, 23.956], [7.644, 4.381, 24.439], [9.014, 7.882, 25.913], [3.761, 0.883, 25.908], [2.395, 7.879, 24.434], [6.202, 0.877, 25.958], [1.329, 4.181, 20.761], [8.478, 0.796, 22.275], [8.994, 6.324, 14.911], [1.324, 7.856, 20.557], [8.767, 4.336, 19.952], [9.008, 0.884, 25.909], [7.814, 4.499, 22.321], [6.76, 0.679, 19.806], [10.308, 6.13, 25.542], [2.6, 7.978, 22.293], [2.395, 4.381, 24.439], [5.06, 9.628, 25.536], [6.526, 2.632, 24.15], [1.28, 9.63, 24.154], [3.839, 0.068, 18.368], [3.477, 4.717, 17.966], [6.206, 4.377, 25.968], [7.319, 6.435, 20.336], [9.054, 2.635, 23.956], [5.058, 6.128, 25.544], [2.392, 0.882, 24.437], [3.805, 2.638, 23.958], [9.004, 6.206, 21.729], [7.647, 7.88, 24.438], [6.597, 4.428, 20.39], [1.276, 6.129, 24.147], [0.184, 2.218, 20.886], [1.902, 7.3, 18.575], [7.935, 7.905, 22.417], [8.944, 2.816, 21.76], [9.012, 4.388, 25.914], [3.808, 9.628, 23.952], [1.275, 2.63, 24.147], [2.59, 0.772, 22.221], [10.117, 6.709, 19.995], [5.175, 4.613, 21.905], [2.684, 4.235, 22.353], [4.132, 2.695, 21.744], [5.413, 1.426, 18.393], [10.307, 9.629, 25.543], [3.892, 6.182, 21.941], [0.957, 7.878, 25.964], [0.951, 0.882, 25.966], [5.057, 2.63, 25.543], [7.164, 2.5, 20.796], [0.955, 4.378, 25.964], [10.341, 4.555, 21.994], [3.764, 7.881, 25.907], [4.17, 9.511, 21.69], [10.306, 2.631, 25.541], [9.158, 7.956, 16.145], [7.793, 9.443, 20.513], [6.846, 8.051, 19.07], [6.531, 9.629, 24.145], [9.054, 6.132, 23.956], [8.462, 3.604, 14.758], [1.251, 4.001, 16.244], [0.77, 4.73, 18.84], [5.148, 0.867, 21.493], [0.134, 1.405, 16.716], [5.051, 7.728, 21.516], [4.837, 3.336, 19.912], [9.001, 0.445, 17.492], [2.305, 6.035, 20.694], [2.648, 0.494, 15.175], [1.528, 2.417, 14.133], [4.642, 8.825, 14.522], [6.958, 2.464, 15.098], [6.36, 4.471, 18.389], [6.545, 8.2, 13.806], [2.58, 2.563, 20.432], [5.26, 9.608, 19.637], [3.296, 2.152, 17.144], [1.926, 5.811, 17.501], [10.016, 9.262, 14.866], [9.347, 5.453, 18.534], [4.858, 3.401, 17.92], [7.369, 8.583, 15.525], [7.358, 9.863, 18.109], [3.043, 6.624, 16.12], [4.635, 7.593, 16.199], [7.905, 1.238, 16.112], [9.072, 9.432, 21.918], [1.892, 0.7, 18.752], [9.13, 4.252, 17.138], [5.376, 1.116, 15.182], [8.303, 8.429, 13.09], [2.693, 3.936, 12.289], [6.072, 7.134, 12.252], [9.861, 4.774, 15.336], [4.191, 0.168, 14.232], [4.004, 9.318, 16.953], [0.114, 6.293, 16.8], [6.748, 2.116, 13.215], [1.512, 0.838, 20.555], [1.708, 2.114, 16.027], [9.469, 7.833, 10.866]]}, "structure_after_r2SCAN": {"cell_angstrom": [10.5, 10.5, 31.0], "elements": "Si Si O O Si O O Si O Si Si Si O O O O Si Si O O O O Si O O O O O Si O Si O O O O O Si O Si O Si O O O O O O O O O Si O Si Si Si Si O Si O O O O O Si Si O O O O O O Si O O O O O O Hf O O O O O Hf O O Hf O Hf O O Hf O O O Hf Hf O Hf Hf O O Hf O O O O Hf Hf O Hf Hf Hf O O O O Hf O O O O O O O Hf O Hf Hf O O Hf O O O O Hf Hf Hf O Hf O O O O O O O O O Ta O O O O Ta O Ta O O O Ta O Ta Ta O O O Ta O Ta O O O O O O Ta Ta O O O Ta Ta O", "tags": "100111101110010111010010101001011010100111000111111010001110000100111010112212212112222221111121121222211212222121211112221111112122212121211122111111111111111111111111111111111111111111", "positions_angstrom": [[6.55, 5.78, 11.653], [10.06, 7.42, 6.13], [2.42, 7.739, 7.269], [3.678, 7.978, 9.531], [9.606, 9.764, 13.307], [0.621, 3.45, 9.252], [6.494, 5.359, 10.065], [6.4, 3.985, 6.677], [5.086, 10.367, 10.177], [1.396, 3.602, 12.931], [7.368, 0.925, 12.417], [7.18, 6.887, 5.824], [9.618, 8.591, 7.182], [4.044, 1.023, 12.454], [2.889, 2.609, 8.193], [0.313, 9.675, 12.234], [10.276, 3.784, 10.566], [7.817, 4.76, 9.33], [6.654, 5.325, 5.734], [10.563, 5.335, 10.989], [2.307, 5.9, 5.473], [6.117, 7.909, 5.094], [3.98, 4.738, 11.437], [0.992, 3.598, 6.667], [4.053, 4.216, 9.891], [8.722, 7.001, 5.264], [0.555, 9.578, 9.586], [6.251, 1.048, 8.241], [8.091, 9.01, 7.547], [5.441, 4.692, 12.205], [3.432, 8.661, 8.119], [2.479, 0.63, 10.394], [0.692, 4.858, 13.684], [0.709, 1.144, 8.114], [8.686, 3.617, 10.164], [4.889, 4.062, 7.246], [9.286, 6.31, 10.83], [2.571, 5.163, 7.947], [4.986, 8.916, 5.718], [1.557, 7.663, 11.078], [1.611, 0.172, 9.073], [6.364, 10.243, 13.006], [0.806, 8.001, 5.226], [0.138, 6.085, 6.891], [6.625, 2.439, 6.096], [5.704, 7.506, 17.835], [7.325, 0.93, 10.796], [8.172, 5.766, 11.918], [8.856, 0.674, 13.006], [8.794, 6.043, 9.299], [3.15, 7.731, 11.027], [2.778, 10.134, 8.112], [0.378, 8.731, 10.94], [1.266, 2.675, 8.002], [3.678, 4.028, 8.313], [6.469, 0.862, 6.616], [3.665, 6.322, 11.525], [3.807, 0.067, 11.161], [6.036, 3.713, 16.013], [7.447, 4.266, 7.876], [7.717, 10.283, 6.56], [4.834, 8.659, 7.325], [3.55, 8.438, 5.032], [6.57, 0.173, 9.57], [1.484, 5.181, 6.722], [7.299, 7.582, 7.31], [0.364, 2.957, 11.832], [7.581, 9.491, 9.041], [8.54, 7.29, 17.822], [5.354, 0.035, 5.691], [3.568, 9.086, 11.838], [2.321, 7.546, 5.654], [3.069, 9.826, 20.066], [10.132, 9.544, 17.427], [4.156, 4.659, 25.769], [6.602, 8.153, 25.817], [10.716, 8.139, 21.945], [6.922, 6.402, 24.005], [8.038, 1.154, 24.285], [0.484, 10.209, 20.669], [4.201, 6.398, 23.809], [8.974, 1.525, 18.968], [5.982, 6.902, 14.918], [9.455, 9.901, 23.808], [8.039, 4.653, 24.291], [9.409, 8.154, 25.766], [4.155, 1.154, 25.76], [2.79, 8.151, 24.287], [6.597, 1.149, 25.81], [1.673, 4.43, 20.623], [8.823, 1.065, 22.136], [9.28, 6.563, 14.811], [1.66, 8.121, 20.404], [9.119, 4.578, 19.858], [9.403, 1.156, 25.761], [8.175, 4.771, 22.189], [7.072, 0.962, 19.704], [10.703, 6.401, 25.394], [2.993, 8.261, 22.14], [2.79, 4.653, 24.291], [5.455, 9.899, 25.388], [6.92, 2.904, 24.003], [1.675, 9.902, 24.007], [4.159, 0.414, 18.186], [3.779, 4.978, 17.841], [6.601, 4.648, 25.82], [7.694, 6.674, 20.206], [9.449, 2.907, 23.809], [5.452, 6.4, 25.396], [2.787, 1.153, 24.289], [4.2, 2.909, 23.81], [9.373, 6.467, 21.595], [8.042, 8.151, 24.29], [6.942, 4.69, 20.27], [1.671, 6.401, 24.0], [0.526, 2.487, 20.743], [2.206, 7.543, 18.456], [8.299, 8.162, 22.274], [9.297, 3.086, 21.608], [9.407, 4.659, 25.766], [4.203, 9.899, 23.804], [1.67, 2.902, 23.999], [2.943, 1.026, 22.067], [10.433, 7.0, 19.846], [5.531, 4.901, 21.781], [3.047, 4.492, 22.201], [4.479, 2.97, 21.606], [5.772, 1.735, 18.265], [10.702, 9.901, 25.396], [4.242, 6.456, 21.779], [1.352, 8.149, 25.816], [1.346, 1.153, 25.818], [5.452, 2.902, 25.395], [7.492, 2.774, 20.686], [1.35, 4.649, 25.817], [10.706, 4.816, 21.862], [4.159, 8.152, 25.759], [4.509, 9.784, 21.499], [10.701, 2.902, 25.393], [9.36, 8.184, 16.054], [8.091, 9.715, 20.403], [7.09, 8.31, 19.011], [6.926, 9.9, 23.997], [9.449, 6.404, 23.808], [8.711, 3.837, 14.679], [1.537, 4.252, 16.169], [1.065, 4.989, 18.743], [5.501, 1.15, 21.379], [0.354, 1.668, 16.652], [5.391, 7.978, 21.225], [5.157, 3.633, 19.794], [9.234, 0.655, 17.366], [2.625, 6.301, 20.584], [2.879, 0.7, 15.202], [1.643, 2.548, 14.13], [4.838, 8.988, 14.455], [7.201, 2.69, 14.968], [6.712, 4.736, 18.269], [6.71, 8.368, 13.733], [2.931, 2.808, 20.27], [5.544, 9.938, 19.518], [3.621, 2.407, 17.072], [2.202, 6.039, 17.387], [10.153, 9.552, 14.789], [9.618, 5.734, 18.434], [5.192, 3.684, 17.805], [7.538, 8.768, 15.461], [7.618, 10.084, 17.994], [3.289, 6.898, 16.017], [4.903, 7.811, 16.16], [8.138, 1.449, 15.969], [9.414, 9.701, 21.769], [2.167, 0.968, 18.573], [9.407, 4.499, 17.063], [5.59, 1.363, 15.083], [8.455, 8.63, 13.031], [2.821, 3.953, 12.237], [6.188, 7.264, 12.216], [10.114, 5.002, 15.267], [4.399, 0.347, 14.214], [4.37, 9.599, 16.851], [0.368, 6.54, 16.732], [6.946, 2.34, 13.086], [1.85, 1.103, 20.39], [1.949, 2.333, 16.004], [9.537, 7.874, 10.857]]}, "run_times": ["melt and quench of 2 cells with the learned potential PET-MAD, 64 runs (186 atoms): 2,757 to 5,511 s each on 4 vCPUs (AMD EPYC, Intel Xeon).", "r²SCAN relaxation, 128 runs (186 atoms): 140 to 1,916 s each on 16 vCPUs (AMD EPYC, Intel Xeon).", "HSE06 single point, 4 runs (186 atoms): 699 to 1,373 s each on 16 vCPUs (AMD EPYC, Intel Xeon)."]}